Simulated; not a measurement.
{"pair": "P–Ti", "atomic_numbers": [15, 22], "series": ["Short-range repulsion between P and another atom", "Short-range repulsion between Ti and another atom"], "about": "The energy of two neutral atoms as they're pushed together, over that of the separate atoms in the same method. It sets how an ion scatters and slows in plasma etching, sputtering and implantation. Each value is that of the lowest electronic state found with the nuclei at rest. A real collision can be too fast to stay in that state, and can eject electrons, and in a solid the neighbours change the last few eV.", "method": "All-electron calculations in PySCF, spin-unrestricted, with scalar relativity (spin-free X2C), Gaussian nuclei, density fitting and no spin–orbit coupling. The basis is Dyall's uncontracted all-electron triple-zeta one, to which we added even-tempered diffuse functions, and d and f functions in its gaps. It has no counterpoise correction. Of the functionals, r²SCAN is the main one, and only ωB97M-V has a term for dispersion.", "search": "At each distance r²SCAN searched the spins and the numbers of filled σ, π, δ and φ orbitals, in the like double-zeta basis, with real orbitals and the symmetry C2v. It moved one electron at a time, tried the neighbouring distances' configurations and orbitals, and tried opposite spins on the two atoms. The other methods ranked up to twelve of its configurations within 2 eV of its lowest, in that basis. Its own lowest few and each of theirs were then run in the triple-zeta basis, where each method gives its lowest. They all start from r²SCAN's orbitals, so they can miss a state that it puts higher or lacks, as where Hartree–Fock would part the two spins further, or slide into another of the same symmetry. No solution's stability was tested, so one may be a saddle point, and too high. For each free atom, up to eight within 2 eV were run in every method. A d-block atom was also run from every high-spin filling of its s and d orbitals, and of their hybrids. Under about 100 eV, Hartree–Fock then made a like search of its own for the pair, and gives the lower of its two results. MP2 and CCSD(T) weren't run on that search's states.", "correlated_methods": "CCSD(T) is unrestricted MP2 in the triple-zeta basis, plus the difference between CCSD(T) and MP2 in the double-zeta one, without its highest empty orbitals. For the pair it's the lowest over the configurations that are lowest in r²SCAN, ωB97M-V or MP2. A run with an amplitude over 0.6 has broken down, and isn't counted, for the pair or for an atom. CCSD(T) also needs the same Hartree–Fock determinant in both bases. So under 100 eV it isn't given where a jump in the difference between their MP2 correlation energies suggests otherwise, as at about 0.2% of points. MP2 and CCSD(T) correlate the outer 35 of the 37 electrons, and are given only at distances where a gap still lies between those and the rest. In MP2 tests of four heavy pairs that freeze shallow shells, that raised the repulsion by up to 4% at 20 to 110 eV, and by up to 16% at a few eV.", "formulas": "ZBL, Kr–C and Molière aren't calculations of this pair. They're the general screened Coulomb formulas that simulators of sputtering and implantation use, with the last two on Firsov's screening length, as in SDTrimSP's manual (Mutzke et al., report IPP 2019-02).", "numerical_checks": "A sample of 89 pairs was searched again, about twice as widely. Atoms with open d shells are the hardest to search, and there is one such atom in 39 of those pairs, and two in 14. Of the sample's 1845 distances, the second search was over 0.05 eV lower at 5 (at worst by 0.08 eV, for Mg–La at 2.2 Å, or 4% of its energy of 2.11 eV), and the first at 4 (at worst by 0.12 eV, for Br–Zr at 2 Å, or 7.1% of its energy of -1.67 eV). At 24 test geometries of 12 pairs, a much finer grid, exact integrals on the same density, and dropping fewer nearly dependent functions each moved r²SCAN's repulsion by at most 0.004 eV, and at most 0.7%.", "lab_check": "This sort of pair hasn't been checked against measurements, which we have only for pairs of noble gases. Pairs of noble gases missed our check against 26 curves of 14 pairs, which were fitted to the scattering of fast beams between 1954 and 1974, and mostly come from one review (Leonas, Sov. Phys. Usp. 15, 266 (1973)). At the middles of those curves, from 0.4 to 78 eV, r²SCAN's closest approach is off by a mean 5.4% (the mark was 5%, the signed mean is +3.7% and the worst 13%), CCSD(T)'s by 5.4% and the ZBL formula's by 9.7%. In its changes between pairs, of a mean 0.61 Å, r²SCAN is off by 21% (the mark was a third), with the right sign in 219 of the 222 over 0.1 Å.", "doubts": ["CCSD(T) puts the free Ti atom's configuration that is lowest in r²SCAN 0.9 eV over another. So the two methods' curves end in unlike atoms, and r²SCAN's last few eV are less sure, as are the formulas' errors against them.", "Some of these results are doubtful; see the notes after them."], "free_atoms_in_r²SCAN": {"P": {"spin": 3, "highest_filled_level_eV": -6.68}, "Ti": {"spin": 4, "highest_filled_level_eV": -2.77, "spin_in_other_methods": {"PBE0": 2, "ωB97M-V": 2, "Hartree–Fock": 2, "MP2": 2, "CCSD(T)": 2}}}, "energies_eV": [{"distance_Å": 0.15, "r²SCAN": 11367.7, "LDA": 11350.7, "PBE0": 11365.5, "ωB97M-V": 11370.0, "Hartree–Fock": 11378.2, "MP2": 11368.5, "CCSD(T)": 11369.8, "ZBL": 11147.1, "Kr–C": 11374.3, "Molière": 10907.5}, {"distance_Å": 0.2, "r²SCAN": 6512.0, "LDA": 6496.9, "PBE0": 6509.6, "ωB97M-V": 6513.4, "Hartree–Fock": 6519.9, "MP2": 6511.2, "CCSD(T)": 6512.5, "ZBL": 6426.7, "Kr–C": 6627.8, "Molière": 6396.3}, {"distance_Å": 0.25, "r²SCAN": 4147.4, "LDA": 4133.1, "PBE0": 4145.0, "ωB97M-V": 4148.6, "Hartree–Fock": 4155.2, "MP2": 4146.7, "CCSD(T)": 4148.3, "ZBL": 4022.9, "Kr–C": 4210.5, "Molière": 4120.6}, {"distance_Å": 0.3, "r²SCAN": 2821.2, "LDA": 2809.0, "PBE0": 2819.6, "ωB97M-V": 2822.5, "Hartree–Fock": 2830.6, "MP2": 2822.1, "CCSD(T)": 2823.9, "ZBL": 2661.1, "Kr–C": 2828.7, "Molière": 2830.3}, {"distance_Å": 0.35, "r²SCAN": 1925.6, "LDA": 1915.8, "PBE0": 1924.3, "ωB97M-V": 1926.7, "Hartree–Fock": 1932.1, "MP2": 1925.4, "CCSD(T)": 1926.9, "ZBL": 1833.5, "Kr–C": 1976.5, "Molière": 2035.0}, {"distance_Å": 0.4, "r²SCAN": 1353.0, "LDA": 1344.6, "PBE0": 1352.0, "ωB97M-V": 1353.7, "Hartree–Fock": 1358.4, "MP2": 1352.3, "CCSD(T)": 1353.7, "ZBL": 1304.1, "Kr–C": 1422.4, "Molière": 1512.9}, {"distance_Å": 0.45, "r²SCAN": 981.8, "LDA": 974.5, "PBE0": 981.1, "ωB97M-V": 982.4, "Hartree–Fock": 987.1, "MP2": 981.0, "CCSD(T)": 982.3, "ZBL": 951.7, "Kr–C": 1047.8, "Molière": 1153.1}, {"distance_Å": 0.5, "r²SCAN": 734.3, "LDA": 727.3, "PBE0": 733.6, "ωB97M-V": 734.6, "Hartree–Fock": 739.7, "MP2": 733.6, "CCSD(T)": 734.8, "ZBL": 709.4, "Kr–C": 786.7, "Molière": 895.4}, {"distance_Å": 0.6, "r²SCAN": 441.5, "LDA": 435.0, "PBE0": 440.9, "ωB97M-V": 441.9, "Hartree–Fock": 447.4, "MP2": 441.6, "CCSD(T)": 442.7, "ZBL": 414.6, "Kr–C": 464.4, "Molière": 562.1}, {"distance_Å": 0.7, "r²SCAN": 284.5, "LDA": 279.5, "PBE0": 284.0, "ωB97M-V": 284.9, "Hartree–Fock": 289.6, "MP2": 284.4, "CCSD(T)": 285.5, "ZBL": 255.1, "Kr–C": 287.8, "Molière": 366.0}, {"distance_Å": 0.8, "r²SCAN": 183.7, "LDA": 179.3, "PBE0": 183.6, "ωB97M-V": 184.4, "Hartree–Fock": 188.4, "MP2": 182.7, "CCSD(T)": 184.7, "ZBL": 163.1, "Kr–C": 185.2, "Molière": 244.2}, {"distance_Å": 0.9, "r²SCAN": 113.5, "LDA": 109.7, "PBE0": 113.5, "ωB97M-V": 114.1, "Hartree–Fock": 119.6, "MP2": 113.2, "CCSD(T)": 114.6, "ZBL": 107.5, "Kr–C": 122.8, "Molière": 165.8}, {"distance_Å": 1.0, "r²SCAN": 69.38, "LDA": 66.11, "PBE0": 69.47, "ωB97M-V": 70.09, "Hartree–Fock": 75.59, "MP2": 69.44, "CCSD(T)": 70.62, "ZBL": 72.47, "Kr–C": 83.33, "Molière": 114.1}, {"distance_Å": 1.1, "r²SCAN": 43.03, "LDA": 40.15, "PBE0": 43.2, "ωB97M-V": 43.71, "Hartree–Fock": 48.88, "MP2": 42.88, "CCSD(T)": 44.23, "ZBL": 49.85, "Kr–C": 57.61, "Molière": 79.29}, {"distance_Å": 1.2, "r²SCAN": 27.24, "LDA": 24.45, "PBE0": 27.36, "ωB97M-V": 27.53, "Hartree–Fock": 32.35, "MP2": 27.03, "CCSD(T)": 28.07, "ZBL": 34.88, "Kr–C": 40.43, "Molière": 55.59}, {"distance_Å": 1.3, "r²SCAN": 16.8, "LDA": 14.76, "PBE0": 16.99, "ωB97M-V": 17.46, "Hartree–Fock": 21.58, "MP2": 16.91, "CCSD(T)": 17.91, "ZBL": 24.77, "Kr–C": 28.71, "Molière": 39.25}, {"distance_Å": 1.4, "r²SCAN": 10.03, "LDA": 8.048, "PBE0": 10.23, "ωB97M-V": 10.51, "Hartree–Fock": 14.6, "MP2": 10.5, "CCSD(T)": 10.98, "ZBL": 17.84, "Kr–C": 20.59, "Molière": 27.87}, {"distance_Å": 1.5, "r²SCAN": 5.519, "LDA": 3.228, "PBE0": 5.469, "ωB97M-V": 5.658, "Hartree–Fock": 9.93, "MP2": 5.642, "CCSD(T)": 5.998, "ZBL": 13.01, "Kr–C": 14.88, "Molière": 19.9}, {"distance_Å": 1.6, "r²SCAN": 2.082, "LDA": -0.139, "PBE0": 2.072, "ωB97M-V": 2.352, "Hartree–Fock": 6.714, "MP2": 2.301, "CCSD(T)": 2.526, "ZBL": 9.597, "Kr–C": 10.82, "Molière": 14.27}, {"distance_Å": 1.8, "r²SCAN": -1.635, "LDA": -3.644, "PBE0": -1.516, "ωB97M-V": -1.123, "Hartree–Fock": 3.007, "MP2": -0.579, "CCSD(T)": -1.028, "ZBL": 5.393, "Kr–C": 5.813, "Molière": 7.421}, {"distance_Å": 2.0, "r²SCAN": -2.821, "LDA": -4.647, "PBE0": -2.572, "ωB97M-V": -2.135, "Hartree–Fock": 1.085, "MP2": -1.175, "CCSD(T)": -2.161, "ZBL": 3.145, "Kr–C": 3.172, "Molière": 3.907}], "closest_approach": {"about": "The turning point of a head-on collision with that energy in the centre-of-mass frame, by interpolating each method's energies.", "values": [{"energy_eV": 1, "distance_Å": {"r²SCAN": 1.642, "LDA": 1.561, "PBE0": 1.642, "ωB97M-V": 1.656, "MP2": 1.66, "CCSD(T)": 1.663, "ZBL": 2.467, "Kr–C": 2.392, "Molière": 2.435}, "formulas'_errors_in_%_of_r²SCAN's_distance": {"ZBL": 50.3, "Kr–C": 45.7, "Molière": 48.3}, "of_the_methods_but_Hartree–Fock": {"spread_in_%_of_r²SCAN's_distance": 6.2, "against_ZBL": "all stop the atoms closer together"}}, {"energy_eV": 3, "distance_Å": {"r²SCAN": 1.569, "LDA": 1.506, "PBE0": 1.568, "ωB97M-V": 1.577, "Hartree–Fock": 1.8, "MP2": 1.574, "CCSD(T)": 1.583, "ZBL": 2.018, "Kr–C": 2.019, "Molière": 2.083}, "formulas'_errors_in_%_of_r²SCAN's_distance": {"ZBL": 28.6, "Kr–C": 28.6, "Molière": 32.8}, "of_the_methods_but_Hartree–Fock": {"spread_in_%_of_r²SCAN's_distance": 4.9, "against_ZBL": "all stop the atoms closer together"}}, {"energy_eV": 10, "distance_Å": {"r²SCAN": 1.401, "LDA": 1.367, "PBE0": 1.404, "ωB97M-V": 1.409, "Hartree–Fock": 1.498, "MP2": 1.409, "CCSD(T)": 1.417, "ZBL": 1.586, "Kr–C": 1.625, "Molière": 1.708}, "formulas'_errors_in_%_of_r²SCAN's_distance": {"ZBL": 13.3, "Kr–C": 16.0, "Molière": 22.0}, "of_the_methods_but_Hartree–Fock": {"spread_in_%_of_r²SCAN's_distance": 3.6, "against_ZBL": "all stop the atoms closer together"}}, {"energy_eV": 30, "distance_Å": {"r²SCAN": 1.179, "LDA": 1.159, "PBE0": 1.18, "ωB97M-V": 1.181, "Hartree–Fock": 1.218, "MP2": 1.177, "CCSD(T)": 1.185, "ZBL": 1.244, "Kr–C": 1.287, "Molière": 1.378}, "formulas'_errors_in_%_of_r²SCAN's_distance": {"ZBL": 5.5, "Kr–C": 9.2, "Molière": 16.9}, "of_the_methods_but_Hartree–Fock": {"spread_in_%_of_r²SCAN's_distance": 2.2, "against_ZBL": "all stop the atoms closer together"}}, {"energy_eV": 100, "distance_Å": {"r²SCAN": 0.926, "LDA": 0.919, "PBE0": 0.926, "ωB97M-V": 0.927, "Hartree–Fock": 0.939, "MP2": 0.925, "CCSD(T)": 0.928, "ZBL": 0.918, "Kr–C": 0.952, "Molière": 1.036}, "formulas'_errors_in_%_of_r²SCAN's_distance": {"ZBL": -0.9, "Kr–C": 2.9, "Molière": 11.9}, "of_the_methods_but_Hartree–Fock": {"spread_in_%_of_r²SCAN's_distance": 1.0, "against_ZBL": "all stop the atoms farther apart"}}, {"energy_eV": 300, "distance_Å": {"r²SCAN": 0.688, "LDA": 0.684, "PBE0": 0.687, "ωB97M-V": 0.688, "Hartree–Fock": 0.692, "MP2": 0.688, "CCSD(T)": 0.689, "ZBL": 0.666, "Kr–C": 0.691, "Molière": 0.749}, "formulas'_errors_in_%_of_r²SCAN's_distance": {"ZBL": -3.2, "Kr–C": 0.5, "Molière": 8.8}, "of_the_methods_but_Hartree–Fock": {"spread_in_%_of_r²SCAN's_distance": 0.7, "against_ZBL": "all stop the atoms farther apart"}}, {"energy_eV": 1000, "distance_Å": {"r²SCAN": 0.447, "LDA": 0.4458, "PBE0": 0.4469, "ωB97M-V": 0.4471, "Hartree–Fock": 0.4479, "MP2": 0.4469, "CCSD(T)": 0.4471, "ZBL": 0.4419, "Kr–C": 0.4579, "Molière": 0.4778}, "formulas'_errors_in_%_of_r²SCAN's_distance": {"ZBL": -1.1, "Kr–C": 2.4, "Molière": 6.9}, "of_the_methods_but_Hartree–Fock": {"spread_in_%_of_r²SCAN's_distance": 0.3, "against_ZBL": "all stop the atoms farther apart"}}, {"energy_eV": 3000, "distance_Å": {"r²SCAN": 0.2919, "LDA": 0.2913, "PBE0": 0.2918, "ωB97M-V": 0.292, "Hartree–Fock": 0.2923, "MP2": 0.2919, "CCSD(T)": 0.292, "ZBL": 0.2849, "Kr–C": 0.2922, "Molière": 0.2918}, "formulas'_errors_in_%_of_r²SCAN's_distance": {"ZBL": -2.4, "Kr–C": 0.1, "Molière": 0.0}, "of_the_methods_but_Hartree–Fock": {"spread_in_%_of_r²SCAN's_distance": 0.2, "against_ZBL": "all stop the atoms farther apart"}}]}, "momentum_transfer_cross_section": {"about": "The classical scattering integral of 1 − cos θ over the impact area, at that energy in the centre-of-mass frame, by our own quadrature. A calculated curve counts only where it's positive, so the pair's attraction is left out. The nuclear stopping is the energy that the moving atom loses to one at rest, integrated over the impact area, and so is that area times half its loss in a head-on collision. It's for the elements' mean masses, and leaves out electronic stopping.", "values": [{"energy_eV": 100, "area_Å²": {"r²SCAN": 3.16, "LDA": 3.1, "PBE0": 3.16, "ωB97M-V": 3.17, "MP2": 3.15, "CCSD(T)": 3.18, "ZBL": 3.21, "Kr–C": 3.46, "Molière": 4.06}, "formulas'_errors_in_%_of_r²SCAN's_area": {"ZBL": 1.6, "Kr–C": 9.6, "Molière": 28.6}, "nuclear_stopping": {"P on Ti": {"energy_in_the_laboratory_eV": 165, "eV_Å²": {"r²SCAN": 248.0, "ZBL": 252.0}}, "Ti on P": {"energy_in_the_laboratory_eV": 255, "eV_Å²": {"r²SCAN": 384.0, "ZBL": 390.0}}}}, {"energy_eV": 300, "area_Å²": {"r²SCAN": 1.88, "LDA": 1.86, "PBE0": 1.88, "ωB97M-V": 1.88, "MP2": 1.88, "CCSD(T)": 1.89, "ZBL": 1.75, "Kr–C": 1.89, "Molière": 2.24}, "formulas'_errors_in_%_of_r²SCAN's_area": {"ZBL": -6.7, "Kr–C": 0.6, "Molière": 19.3}, "nuclear_stopping": {"P on Ti": {"energy_in_the_laboratory_eV": 494, "eV_Å²": {"r²SCAN": 443.0, "ZBL": 414.0}}, "Ti on P": {"energy_in_the_laboratory_eV": 764, "eV_Å²": {"r²SCAN": 685.0, "ZBL": 639.0}}}}, {"energy_eV": 1000, "area_Å²": {"r²SCAN": 0.849, "LDA": 0.843, "PBE0": 0.849, "ωB97M-V": 0.85, "MP2": 0.849, "CCSD(T)": 0.85, "ZBL": 0.814, "Kr–C": 0.877, "Molière": 0.994}, "formulas'_errors_in_%_of_r²SCAN's_area": {"ZBL": -4.2, "Kr–C": 3.2, "Molière": 17.1}, "nuclear_stopping": {"P on Ti": {"energy_in_the_laboratory_eV": 1647, "eV_Å²": {"r²SCAN": 667.0, "ZBL": 640.0}}, "Ti on P": {"energy_in_the_laboratory_eV": 2545, "eV_Å²": {"r²SCAN": 1030.0, "ZBL": 988.0}}}}, {"energy_eV": 3000, "area_Å²": {"r²SCAN": 0.375, "LDA": 0.374, "PBE0": 0.375, "ωB97M-V": 0.376, "MP2": 0.375, "CCSD(T)": 0.376, "ZBL": 0.361, "Kr–C": 0.384, "Molière": 0.401}, "formulas'_errors_in_%_of_r²SCAN's_area": {"ZBL": -4.0, "Kr–C": 2.3, "Molière": 6.8}, "nuclear_stopping": {"P on Ti": {"energy_in_the_laboratory_eV": 4941, "eV_Å²": {"r²SCAN": 885.0, "ZBL": 850.0}}, "Ti on P": {"energy_in_the_laboratory_eV": 7636, "eV_Å²": {"r²SCAN": 1370.0, "ZBL": 1310.0}}}}]}, "electronic_states": {"about": "In r²SCAN. The screening is the energy as a share of the bare nuclei's repulsion. The spin is the excess of electrons with one spin over those with the other, or 2S. Where S² is well over S(S + 1), the determinant mixes several spin states, and its spin needn't be the true ground state's. Other methods' spins are given where their lowest configuration's differs. A dipole is positive if the second atom's end is. The next configuration's energy is over the lowest's, and is given only where one that was run lies within 1 eV. It has to differ in its numbers of σ, π, δ or φ electrons, or of doubly filled orbitals.", "values": [{"distance_Å": 0.15, "screening": 0.359, "electrons": "18 σ, 15 π, 4 δ", "spin": 1, "S²": 0.77, "highest_filled_level_eV": -6.39, "dipole_D": -1.1, "next_configuration_eV": 0.45, "starts_tried": 5}, {"distance_Å": 0.2, "screening": 0.274, "electrons": "18 σ, 15 π, 4 δ", "spin": 1, "S²": 0.76, "highest_filled_level_eV": -5.73, "dipole_D": -0.88, "next_configuration_eV": 0.08, "starts_tried": 17}, {"distance_Å": 0.25, "screening": 0.218, "electrons": "17 σ, 16 π, 4 δ", "spin": 1, "S²": 0.77, "highest_filled_level_eV": -4.84, "dipole_D": 2.56, "starts_tried": 14}, {"distance_Å": 0.3, "screening": 0.178, "electrons": "19 σ, 14 π, 4 δ", "spin": 3, "S²": 3.75, "highest_filled_level_eV": -3.69, "dipole_D": -0.16, "next_configuration_eV": 1.0, "starts_tried": 13}, {"distance_Å": 0.35, "screening": 0.142, "electrons": "19 σ, 14 π, 4 δ", "spin": 3, "S²": 3.75, "highest_filled_level_eV": -3.43, "dipole_D": -0.64, "next_configuration_eV": 0.44, "starts_tried": 12}, {"distance_Å": 0.4, "screening": 0.114, "electrons": "18 σ, 15 π, 4 δ", "spin": 1, "S²": 0.76, "highest_filled_level_eV": -2.66, "dipole_D": 6.38, "spin_in_other_methods": {"Hartree–Fock": 3}, "next_configuration_eV": 0.13, "starts_tried": 11}, {"distance_Å": 0.45, "screening": 0.093, "electrons": "18 σ, 15 π, 4 δ", "spin": 1, "S²": 0.76, "highest_filled_level_eV": -3.1, "dipole_D": 6.33, "spin_in_other_methods": {"Hartree–Fock": 3}, "next_configuration_eV": 0.47, "starts_tried": 11}, {"distance_Å": 0.5, "screening": 0.0773, "electrons": "18 σ, 15 π, 4 δ", "spin": 1, "S²": 0.76, "highest_filled_level_eV": -3.64, "dipole_D": 5.8, "spin_in_other_methods": {"Hartree–Fock": 3}, "next_configuration_eV": 0.74, "starts_tried": 12}, {"distance_Å": 0.6, "screening": 0.0557, "electrons": "18 σ, 15 π, 4 δ", "spin": 1, "S²": 1.53, "highest_filled_level_eV": -4.82, "dipole_D": 3.52, "spin_in_other_methods": {"Hartree–Fock": 3}, "starts_tried": 17}, {"distance_Å": 0.7, "screening": 0.0419, "electrons": "18 σ, 15 π, 4 δ", "spin": 3, "S²": 3.76, "highest_filled_level_eV": -4.52, "dipole_D": 1.6, "spin_in_other_methods": {"Hartree–Fock": 5}, "next_configuration_eV": 0.27, "starts_tried": 22}, {"distance_Å": 0.8, "screening": 0.0309, "electrons": "18 σ, 16 π, 3 δ", "spin": 1, "S²": 1.59, "highest_filled_level_eV": -3.77, "dipole_D": 1.99, "spin_in_other_methods": {"Hartree–Fock": 5}, "next_configuration_eV": 0.32, "starts_tried": 29}, {"distance_Å": 0.9, "screening": 0.0215, "electrons": "19 σ, 16 π, 2 δ", "spin": 3, "S²": 3.76, "highest_filled_level_eV": -3.4, "dipole_D": 2.1, "spin_in_other_methods": {"MP2": 1}, "next_configuration_eV": 0.26, "starts_tried": 22}, {"distance_Å": 1.0, "screening": 0.0146, "electrons": "19 σ, 16 π, 2 δ", "spin": 3, "S²": 3.76, "highest_filled_level_eV": -3.33, "dipole_D": 2.44, "next_configuration_eV": 0.81, "starts_tried": 18}, {"distance_Å": 1.1, "screening": 0.00996, "electrons": "19 σ, 16 π, 2 δ", "spin": 3, "S²": 3.76, "highest_filled_level_eV": -2.76, "dipole_D": 2.48, "spin_in_other_methods": {"ωB97M-V": 1}, "next_configuration_eV": 0.18, "starts_tried": 21}, {"distance_Å": 1.2, "screening": 0.00688, "electrons": "20 σ, 16 π, 1 δ", "spin": 1, "S²": 1.32, "highest_filled_level_eV": -3.15, "dipole_D": 1.87, "spin_in_other_methods": {"Hartree–Fock": 3, "MP2": 3}, "next_configuration_eV": 0.04, "starts_tried": 41}, {"distance_Å": 1.3, "screening": 0.0046, "electrons": "20 σ, 16 π, 1 δ", "spin": 3, "S²": 3.76, "highest_filled_level_eV": -3.62, "dipole_D": -0.08, "spin_in_other_methods": {"MP2": 1, "CCSD(T)": 1}, "next_configuration_eV": 0.97, "starts_tried": 33}, {"distance_Å": 1.4, "screening": 0.00296, "electrons": "20 σ, 16 π, 1 δ", "spin": 3, "S²": 3.76, "highest_filled_level_eV": -3.63, "dipole_D": 0.99, "spin_in_other_methods": {"LDA": 1, "ωB97M-V": 1, "MP2": 1, "CCSD(T)": 1}, "next_configuration_eV": 0.37, "starts_tried": 37}, {"distance_Å": 1.5, "screening": 0.00174, "electrons": "20 σ, 16 π, 1 δ", "spin": 3, "S²": 3.77, "highest_filled_level_eV": -3.54, "dipole_D": 1.75, "spin_in_other_methods": {"LDA": 1, "PBE0": 1, "ωB97M-V": 1, "MP2": 1, "CCSD(T)": 1}, "next_configuration_eV": 0.03, "starts_tried": 36}, {"distance_Å": 1.6, "screening": 0.000701, "electrons": "21 σ, 16 π", "spin": 1, "S²": 0.81, "highest_filled_level_eV": -4.18, "dipole_D": 2.67, "spin_in_other_methods": {"Hartree–Fock": 3}, "next_configuration_eV": 0.38, "starts_tried": 29}, {"distance_Å": 1.8, "screening": -0.00062, "electrons": "21 σ, 16 π", "spin": 1, "S²": 0.77, "highest_filled_level_eV": -4.36, "dipole_D": 4.08, "spin_in_other_methods": {"Hartree–Fock": 3}, "next_configuration_eV": 0.33, "starts_tried": 35}, {"distance_Å": 2.0, "screening": -0.00119, "electrons": "21 σ, 16 π", "spin": 1, "S²": 0.83, "highest_filled_level_eV": -4.49, "dipole_D": 5.25, "spin_in_other_methods": {"MP2": 3}, "next_configuration_eV": 0.16, "starts_tried": 32}]}, "convergence_with_the_basis": [{"distance_Å": 0.3, "r²SCAN_eV": {"double_zeta": 2849.1, "triple_zeta": 2821.2, "quadruple_zeta": 2819.7}, "triple_over_quadruple_in_%": 0.1}, {"distance_Å": 0.7, "r²SCAN_eV": {"double_zeta": 289.1, "triple_zeta": 284.5, "quadruple_zeta": 284.1}, "triple_over_quadruple_in_%": 0.1}, {"distance_Å": 1.2, "r²SCAN_eV": {"double_zeta": 27.57, "triple_zeta": 27.24, "quadruple_zeta": 27.19}, "triple_over_quadruple_in_%": 0.2}, {"distance_Å": 1.6, "r²SCAN_eV": {"double_zeta": 2.097, "triple_zeta": 2.082, "quadruple_zeta": 2.084}, "triple_over_quadruple_in_%": -0.1}], "against_VASP": {"about": "How close VASP's PAW files can come. These are other runs than those above: r²SCAN without spin and with Fermi smearing of 0.3 eV, for the pair and its atoms, so that both codes treat spin and occupations alike. The values are free energies. VASP had its PBE-made files, a cubic box of 11 Å and the stated cutoff. Its error is against PySCF with all electrons, and includes those of its frozen cores, its overlapping spheres, its cutoff and its box, and that of PySCF's basis. The box's reached 3.5% in tests with Cs, at 3 eV. VASP's error is given as a percentage only where the all-electron repulsion is over 3 eV. A null is a run that didn't converge or finish, as VASP's may not where its spheres overlap far.", "values": [{"distance_Å": 0.7, "all_electrons_eV": 283.2, "VASP_eV": {"P and Ti at 400 eV": 79.63, "P and Ti_pv at 400 eV": 137.1, "P_h and Ti_sv_GW at 900 eV": 225.0}, "error_in_%": {"P and Ti at 400 eV": -71.9, "P and Ti_pv at 400 eV": -51.6, "P_h and Ti_sv_GW at 900 eV": -20.5}}, {"distance_Å": 0.8, "all_electrons_eV": 181.6, "VASP_eV": {"P and Ti at 400 eV": 57.44, "P and Ti_pv at 400 eV": 86.86, "P_h and Ti_sv_GW at 900 eV": 148.7}, "error_in_%": {"P and Ti at 400 eV": -68.4, "P and Ti_pv at 400 eV": -52.2, "P_h and Ti_sv_GW at 900 eV": -18.1}}, {"distance_Å": 0.9, "all_electrons_eV": 111.6, "VASP_eV": {"P and Ti at 400 eV": 43.12, "P and Ti_pv at 400 eV": 57.29, "P_h and Ti_sv_GW at 900 eV": 96.77}, "error_in_%": {"P and Ti at 400 eV": -61.4, "P and Ti_pv at 400 eV": -48.7, "P_h and Ti_sv_GW at 900 eV": -13.3}}, {"distance_Å": 1.0, "all_electrons_eV": 67.76, "VASP_eV": {"P and Ti at 400 eV": 32.96, "P and Ti_pv at 400 eV": 39.22, "P_h and Ti_sv_GW at 900 eV": 61.97}, "error_in_%": {"P and Ti at 400 eV": -51.4, "P and Ti_pv at 400 eV": -42.1, "P_h and Ti_sv_GW at 900 eV": -8.5}}, {"distance_Å": 1.1, "all_electrons_eV": 41.15, "VASP_eV": {"P and Ti at 400 eV": 25.13, "P and Ti_pv at 400 eV": 27.45, "P_h and Ti_sv_GW at 900 eV": 39.16}, "error_in_%": {"P and Ti at 400 eV": -38.9, "P and Ti_pv at 400 eV": -33.3, "P_h and Ti_sv_GW at 900 eV": -4.9}}, {"distance_Å": 1.2, "all_electrons_eV": 25.09, "VASP_eV": {"P and Ti at 400 eV": 18.75, "P and Ti_pv at 400 eV": 19.14, "P_h and Ti_sv_GW at 900 eV": 24.45}, "error_in_%": {"P and Ti at 400 eV": -25.3, "P and Ti_pv at 400 eV": -23.7, "P_h and Ti_sv_GW at 900 eV": -2.6}}, {"distance_Å": 1.3, "all_electrons_eV": 15.08, "VASP_eV": {"P and Ti at 400 eV": 13.31, "P and Ti_pv at 400 eV": 12.83, "P_h and Ti_sv_GW at 900 eV": 14.86}, "error_in_%": {"P and Ti at 400 eV": -11.8, "P and Ti_pv at 400 eV": -14.9, "P_h and Ti_sv_GW at 900 eV": -1.5}}, {"distance_Å": 1.4, "all_electrons_eV": 8.183, "VASP_eV": {"P and Ti at 400 eV": 8.392, "P and Ti_pv at 400 eV": 7.617, "P_h and Ti_sv_GW at 900 eV": 8.107}, "error_in_%": {"P and Ti at 400 eV": 2.5, "P and Ti_pv at 400 eV": -6.9, "P_h and Ti_sv_GW at 900 eV": -0.9}}, {"distance_Å": 1.5, "all_electrons_eV": 3.2, "VASP_eV": {"P and Ti at 400 eV": 4.015, "P and Ti_pv at 400 eV": 3.26, "P_h and Ti_sv_GW at 900 eV": 3.174}, "error_in_%": {"P and Ti at 400 eV": 25.5, "P and Ti_pv at 400 eV": 1.9, "P_h and Ti_sv_GW at 900 eV": -0.8}}, {"distance_Å": 1.6, "all_electrons_eV": -0.257, "VASP_eV": {"P and Ti at 400 eV": 0.493, "P and Ti_pv at 400 eV": -0.077, "P_h and Ti_sv_GW at 900 eV": -0.265}}, {"distance_Å": 1.8, "all_electrons_eV": -3.959, "VASP_eV": {"P and Ti at 400 eV": -3.673, "P and Ti_pv at 400 eV": -3.851, "P_h and Ti_sv_GW at 900 eV": -3.956}}, {"distance_Å": 2.0, "all_electrons_eV": -5.121, "VASP_eV": {"P and Ti at 400 eV": -5.06, "P and Ti_pv at 400 eV": -5.064, "P_h and Ti_sv_GW at 900 eV": -5.115}}]}, "notes_on_the_results": {"doubts": ["At 1.6, 2 Å a coupled-cluster amplitude is over 0.25, so one determinant describes the pair poorly, and MP2 and CCSD(T) are less sure there."]}, "run_times": ["a free atom's levels in PySCF, in r²SCAN and then Hartree–Fock, to choose its frozen core, 2 runs (1 atoms): 3 to 5 s each on 16 vCPUs (AMD EPYC).", "all-electron runs of a free atom in PySCF: a search of its configurations in r²SCAN, and then LDA, PBE0, ωB97M-V, Hartree–Fock, MP2 and CCSD(T), 2 runs (1 atoms): 8 to 78 s each on 16 vCPUs (AMD EPYC).", "all-electron runs of the pair at each distance in PySCF: a search of its configurations in r²SCAN, and then LDA, PBE0, ωB97M-V, Hartree–Fock, MP2 and CCSD(T) (2 atoms): 8,236 s on 16 vCPUs (AMD EPYC).", "a search of the pair's configurations, in all-electron Hartree–Fock in PySCF (2 atoms): 1,168 s on 16 vCPUs (Intel Xeon).", "all-electron runs of a free atom in PySCF, from each high-spin filling of its s and d orbitals: r²SCAN, LDA, PBE0, ωB97M-V, Hartree–Fock, MP2 and CCSD(T) (1 atoms): 122 s on 16 vCPUs (Intel Xeon).", "all-electron r²SCAN single points without spin in PySCF, of the pair and its atoms (2 atoms): 57 s on 16 vCPUs (AMD EPYC)."]}